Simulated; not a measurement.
{"series": "Sn in the voids of amorphous alloys that are about half Co", "what_changes": "the other metal", "about": "These values are gathered from the members' own records, and the series may have further members that aren't given here. A pair of members is compared in the methods that have both. The methods disagree on it if two put it in opposite orders, each by more than any stated margin, and it's otherwise too close to tell if one is within that margin. Signs are counted likewise. A percentage is null where the mean size is within the margin. Agreement between methods doesn't show that they're right.", "quantities": [{"quantity": "the mean solution energy of an extra atom that was put into a void, against its element, in eV", "methods_and_checks": ["Plane-wave PAW DFT, on paths that a learned potential proposed, in cells of 100 to 120 atoms that learned potentials quenched. The other methods are single points on them, and PBEsol's and RPBE's are scaled to their own volumes. This missed its check. In 16 scored cases in glasses of metals alone, the main method's mean barrier was on average 48% from the measured activation energy of diffusion (Hahn et al., 1987; Dörner and Mehrer, 1991; Sharma et al., 1994; Faupel et al., 2003; Rigoni et al., 2024), and too low in all, where our mark was 20%. So these single hops' barriers and rates shouldn't be taken for those of long-range diffusion. Changes between guests in one glass were off by a mean of 0.18 eV, or 65% of their measured size, and 8 of the 8 over 0.3 eV had the right sign. Ag's mean barrier in CuZr was 32% over a doubtful measurement that we had set aside beforehand. No solution energy was checked. Sites differ, so in nitrides and carbides a case's mean solution energy has a standard error of about 0.24 eV (34% of its typical size), and its mean barrier one of 0.23 eV (18%). In other hosts those are 0.16 eV (26%) and 0.18 eV (16%)."]}, {"quantity": "the mean barrier of the lowest single hop that was found from where it came to rest, in eV", "methods_and_checks": ["Plane-wave PAW DFT, on paths that a learned potential proposed, in cells of 100 to 120 atoms that learned potentials quenched. The other methods are single points on them, and PBEsol's and RPBE's are scaled to their own volumes. This missed its check. In 16 scored cases in glasses of metals alone, the main method's mean barrier was on average 48% from the measured activation energy of diffusion (Hahn et al., 1987; Dörner and Mehrer, 1991; Sharma et al., 1994; Faupel et al., 2003; Rigoni et al., 2024), and too low in all, where our mark was 20%. So these single hops' barriers and rates shouldn't be taken for those of long-range diffusion. Changes between guests in one glass were off by a mean of 0.18 eV, or 65% of their measured size, and 8 of the 8 over 0.3 eV had the right sign. Ag's mean barrier in CuZr was 32% over a doubtful measurement that we had set aside beforehand. No solution energy was checked. Sites differ, so in nitrides and carbides a case's mean solution energy has a standard error of about 0.24 eV (34% of its typical size), and its mean barrier one of 0.23 eV (18%). In other hosts those are 0.16 eV (26%) and 0.18 eV (16%)."], "members": [{"member": "amorphous Co₅₀Ti₅₀"}, {"member": "amorphous Co₅₀Zr₅₀"}, {"member": "amorphous Co₅₀Ta₅₀"}, {"member": "amorphous Co₅₅W₄₅"}]}, {"quantity": "the mean energy at that hop's top, against the guest's element, in eV", "methods_and_checks": ["Plane-wave PAW DFT, on paths that a learned potential proposed, in cells of 100 to 120 atoms that learned potentials quenched. The other methods are single points on them, and PBEsol's and RPBE's are scaled to their own volumes. This missed its check. In 16 scored cases in glasses of metals alone, the main method's mean barrier was on average 48% from the measured activation energy of diffusion (Hahn et al., 1987; Dörner and Mehrer, 1991; Sharma et al., 1994; Faupel et al., 2003; Rigoni et al., 2024), and too low in all, where our mark was 20%. So these single hops' barriers and rates shouldn't be taken for those of long-range diffusion. Changes between guests in one glass were off by a mean of 0.18 eV, or 65% of their measured size, and 8 of the 8 over 0.3 eV had the right sign. Ag's mean barrier in CuZr was 32% over a doubtful measurement that we had set aside beforehand. No solution energy was checked. Sites differ, so in nitrides and carbides a case's mean solution energy has a standard error of about 0.24 eV (34% of its typical size), and its mean barrier one of 0.23 eV (18%). In other hosts those are 0.16 eV (26%) and 0.18 eV (16%)."], "members": [{"member": "amorphous Co₅₀Ti₅₀"}, {"member": "amorphous Co₅₀Zr₅₀"}, {"member": "amorphous Co₅₀Ta₅₀"}, {"member": "amorphous Co₅₅W₄₅"}]}]}